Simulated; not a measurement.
{"formula": "MgAu3", "space_group": "P6_3/mmc", "property": "orbital make-up of the electronic states", "method": {"name": "r²SCAN, with Löwdin's projections of the states", "program": "our DFT code", "known_error": "In our tests on 61 crystals, our DFT code and VASP agreed within 0.05 eV on a centre and 1 point on a share nine times in ten, but another choice of orbitals often changes a share by 10 to 60% of itself, and typically moves a centre by 0.1 eV, or by 0.3 for an early metal's d and 0.7 for a metal's p."}, "notes": ["Our DFT code projects the states on free atoms' orbitals, made orthogonal by Löwdin's method, and our own script averages over energy, so counts and shares are approximate.", "A shell's centre is the mean energy of the middle 80% of its filled states, over all its element's atoms, and its marks are the means around their 10% and 90% points. Its count includes its share of the bonds, so a formally empty shell has one too.", "Energies are from the Fermi level, and states are counted down to −12 eV. A shell may have gaps between its marks, so its centre is a mean and needn't be a level. Weight in a distant band can pull a mark far out, and the centre too.", "Densities of states are of both spins, and are converged to about 5%, except beside narrow peaks and in dips. Those at the Fermi level are averaged over about 0.1 eV, so beside a steep edge they take in its tail.", "These states are calculated without spin–orbit coupling, which would split Au 5d."], "caution": "Some of these results are doubtful; see the notes after them.", "structure": {"cell": {"a": 5.795, "c": 4.759}, "sites": [["Mg", "2c", "1/3", "2/3", 0.25], ["Au", "6h", 0.8318, 0.6636, 0.25]], "relaxed_in": "r²SCAN", "starting_structure": "a calculated one from the Materials Project"}, "values": {"filled_shells": {"Au 5d": {"electrons_per_atom": 9.8, "centre_eV": -4.69, "lower_mark_eV": -6.4, "upper_mark_eV": -2.9}}, "states_at_the_fermi_level_per_eV_per_atom": 0.26, "mean_states_per_eV_per_atom_in_ranges_from_the_fermi_level": {"−1.5 to 0 eV": 0.26, "−0.3 to 0 eV": 0.32, "0 to 0.3 eV": 0.24, "0 to 1.5 eV": 0.27}, "shares_at_the_fermi_level_percent": {"Au 5d": 21, "the rest": 79}, "states_at_the_fermi_level_per_eV_per_atom_of_its_element": {"Au 5d": 0.073}}, "ground_state": {"method": "r²SCAN", "program": "our DFT code", "energy_above_hull_meV_per_atom": 6, "magnetic_order": "none"}, "notes_on_the_results": {"notes": ["Within 1.5 eV of the Fermi level the density of states, per eV and atom and averaged over about 0.1 eV, is highest (0.38) at −0.45 eV. Within 1.5 eV of the Fermi level it is lowest (0.20) at −1.20 eV.", "The rest of the states lies in shells that aren't named, such as most elements' outer s, or in no orbital, as between the atoms. At the Fermi level it is so large that the named shells are a poor description. Most metals' empty p shells aren't projected on, so their neighbours' counts and shares take in part of that weight.", "The remaining notes are on the crystal's structure and ground state.", "The crystal lies 6 meV per atom above another structure of this formula, one from the Materials Project in space group Cmcm."]}, "run_times": {"this_property": ["Our DFT code, r²SCAN single point with density of states (8 atoms, 392 k-points, 2,366-point k-mesh for the density of states): 49 s on 4 vCPUs (Intel Xeon)."]}}